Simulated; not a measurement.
{"formula": "SrMgP2O7", "space_group": "P2_1/c", "property": "Seebeck coefficient against doping and temperature", "of": {"carriers": "holes"}, "method": {"name": "Boltzmann equation at a constant relaxation time, on r²SCAN's bands with spin–orbit coupling", "program": "The DFT code and BoltzTraP2 26.3.1", "known_error": "In our only tests with gaps over 1 eV in r²SCAN, on three oxides and TiCoSb, whose gaps reach 2.2 eV, it fell short of all 14 measured coefficients, typically by a third. Our checks add no k-points between the lines that a note describes, so a value can occasionally be off by several times what they show, above all where many bands cross near an edge, as in a supercell."}, "notes": ["Each mass is that of one parabolic band with as many holes and the same conductivity or Seebeck coefficient.", "The values without an axis are for grains of all orientations side by side. In so low a symmetry the axes are the conductivity's principal ones, which are found anew at each doping and temperature.", "While one sign of carrier conducts, the coefficient depends on how the relaxation time changes with energy, and not on its length. The second set of values has scattering in proportion to the density of states, which in doped crystals missed measurements by more, nearly always falling short, and sometimes had the wrong sign.", "The highest power factor is sought among the dopings of 10¹⁷ to 10²¹ per cm³ that give the coefficient the carriers' own sign, and leave the Fermi level within 0.5 eV of the gap.", "Doping only moves the Fermi level in the static crystal's bands, which is crude at 10²¹ per cm³. Phonon drag and polarons are left out, and whether the crystal can be so doped or so heated isn't calculated.", "The remaining notes are on the crystal's structure and ground state.", "The gap in r²SCAN is typically 20 to 30% too narrow, by our tests."], "caution": "Some of these results are doubtful; see the notes after them.", "structure": {"cell": {"a": 5.312, "b": 8.291, "c": 13.748, "beta": 112.15}, "sites": [["Sr", "4e", 0.0077, 0.1609, 0.2213], ["Mg", "4e", 0.2854, 0.6493, 0.6089], ["P", "4e", 0.3355, 0.2, 0.02], ["P", "4e", 0.4218, 0.0352, 0.6672], ["O", "4e", 0.1081, 0.1892, 0.9123], ["O", "4e", 0.203, 0.0635, 0.7109], ["O", "4e", 0.2748, 0.0966, 0.1007], ["O", "4e", 0.312, 0.6165, 0.7642], ["O", "4e", 0.3239, 0.1143, 0.5526], ["O", "4e", 0.3797, 0.668, 0.4773], ["O", "4e", 0.4734, 0.6409, 0.1534]], "relaxed_in": "r²SCAN", "starting_structure": "a measured one from the Crystallography Open Database"}, "values": {"net_doping_per_cm3": [1e+18, 1e+19, 1e+20, 1e+21], "seebeck_coefficient_microvolt_per_K": {"300 K": [772, 574, 376, 178], "600 K": [818, 620, 421, 221], "900 K": [847, 648, 450, 251]}, "seebeck_coefficient_with_scattering_by_density_of_states_microvolt_per_K": {"300 K": [745, 547, 349, 155], "600 K": [800, 601, 403, 204], "900 K": [833, 635, 436, 238]}, "seebeck_coefficient_by_axis_microvolt_per_K": {"best conducting": {"300 K": [778, 579, 380, 179], "600 K": [813, 614, 416, 214], "900 K": [null, null, null, null]}, "second": {"300 K": [749, 551, 353, 160], "600 K": [810, 612, 413, 216], "900 K": [null, null, null, null]}, "third": {"300 K": [null, null, null, null], "600 K": [null, null, null, null], "900 K": [null, null, null, null]}}, "conductivity_over_relaxation_time_1e18_per_ohm_m_s": {"300 K": [0.0031, 0.031, 0.3, 2.9], "600 K": [null, null, null, null], "900 K": [null, null, null, null]}, "conductivity_over_relaxation_time_by_axis_1e18_per_ohm_m_s": {"best conducting": {"300 K": [0.0055, 0.055, 0.55, 5.3], "600 K": [0.0037, 0.037, 0.36, 3.4], "900 K": [null, null, null, null]}, "second": {"300 K": [0.0029, 0.029, 0.28, 2.4], "600 K": [0.0017, 0.017, 0.17, 1.5], "900 K": [null, null, null, null]}, "third": {"300 K": [null, null, null, null], "600 K": [null, null, null, null], "900 K": [null, null, null, null]}}, "fermi_level_below_the_valence_band_top_eV": {"300 K": [-0.18, -0.12, -0.06, 0.01], "600 K": [-0.41, -0.29, -0.17, -0.04], "900 K": [-0.65, -0.48, -0.3, -0.11]}, "conductivity_mass_in_electron_masses": {"300 K": [9.2, 9.2, 9.3, 9.9], "600 K": [null, null, null, null], "900 K": [null, null, null, null]}, "seebeck_mass_in_electron_masses": {"300 K": [8.7, 8.7, 8.6, 7.9], "600 K": [6.2, 6.2, 6.1, 5.8], "900 K": [5.1, 5.1, 5.1, 4.9]}, "highest_power_factor_over_relaxation_time_1e10_W_per_m_K2_s": {"300 K": 9.0, "600 K": null, "900 K": null}, "doping_at_that_power_factor_per_cm3": {"300 K": 9e+20, "600 K": null, "900 K": null}, "seebeck_coefficient_at_that_power_factor_microvolt_per_K": {"300 K": 184, "600 K": null, "900 K": null}, "gap_of_these_bands_eV": 6.26}, "ground_state": {"method": "r²SCAN", "program": "dft", "energy_above_hull_meV_per_atom": 0, "magnetic_order": "none"}, "notes_on_the_results": {"notes": ["The holes are so heavy that they may hop rather than move in bands, which the calculation assumes.", "The bands have a gap of 6.26 eV, against a gap of 6.26 eV without spin–orbit coupling.", "The sums count the calculated bands' states within 1.2 eV of the band edges, with BoltzTraP2's limit on the Fermi function's argument (fd._FD_XMAX) set to 60. For the second set, our script finds the mean squared velocity at each energy in bins of 0.005 meV, on up to eight randomly shifted k-meshes.", "BoltzTraP2 interpolated the bands from 1,023 k-points that symmetry leaves distinct, and misses further points near the edges by about 1 meV. The crystal's lattice planes lie up to 12.7 Å apart, so each k-point near a band edge was put on a line of 16 across the zone, at right angles to those planes. As a check, the sums were repeated with lines of half as many, and with a Fourier series that is smoother from one line to the next, each time with other random shifts. That changes the given tables of Seebeck coefficients and conductivities by 5% or less, with a coefficient's size taken as at least 86 μV/K and at most 500. Any that it changes by over 5%, or doesn't give, is null, as is an axis's coefficient wherever its conductivity is. So is any mass or power factor that rests on one, or itself changes by over 10%, or whose best doping isn't settled."]}, "run_times": {"this_property": ["r²SCAN+SOC single point with band energies, 3 runs (44 atoms, 24 k-points): from 70 s (bands at 46 k-points) to 1.8 min (bands at 68 k-points) on 16 vCPUs (AMD EPYC), summing to 4.2 min.", "r²SCAN+SOC single point with band energies, 7 runs (44 atoms, 24 k-points): from 6.0 min to 19 min (both of those: bands at 131 k-points) on 16 vCPUs (Intel Xeon), summing to 67 min.", "BoltzTraP2, band interpolation and Boltzmann transport, 3 runs (44 atoms, 26 bands): from 22 s (515 irreducible k-points) to 34 s (1,023 irreducible k-points) on 4 vCPUs (Intel Xeon), summing to 87 s.", "Together these used 19 vCPU-hours."]}}